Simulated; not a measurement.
{"formula": "Ta14WIr", "space_group": "Cmmm", "property": "Bader charges", "method": {"name": "r²SCAN, with Bader's analysis of the density", "program": "our DFT code", "known_error": "In our tests on over 100 crystals, our DFT code's and VASP's mean charges of an element differed by 0.01 e in the median, and by about 0.3 e at most, in perchlorates, where our DFT code's match a calculation with all the electrons."}, "notes": ["Sites are numbered by element in the order of the structure's list, and are given only where an element's atoms differ by 0.05 e or more.", "A Bader charge is not an oxidation state: in a salt it's usually smaller, and in an alloy it also counts how the atoms share the space.", "Our own script averages the atoms' charges, and gives any maximum of the density on a bond between two like atoms of a non-metal or metalloid to those atoms.", "Electrons between the atoms, as in an electride, count as an atom's unless the density has a maximum there.", "The values leave out spin–orbit coupling."], "structure": {"cell": {"a": 6.515, "b": 9.294, "c": 9.27}, "sites": [["Ta", "2a", 0, 0, 0], ["Ta", "2b", 0.5, 0, 0], ["Ta", "4e", 0.25, 0.25, 0], ["Ta", "4f", 0.25, 0.25, 0.5], ["Ta", "8n", 0, 0.2505, 0.249], ["Ta", "8o", 0.2518, 0, 0.2577], ["W", "2c", 0.5, 0, 0.5], ["Ir", "2d", 0, 0, 0.5]], "relaxed_in": "r²SCAN", "starting_structure": "a calculated one from the Alexandria database"}, "values": {"mean_charges_e": {"Ta": 0.2, "W": -0.79, "Ir": -1.95}, "charges_of_unlike_sites_e": {"Ta1": 0.05, "Ta2": 0.03, "Ta3": 0.01, "Ta4": 0.57, "Ta5": 0.06, "Ta6": 0.31}, "mean_basin_volumes_Å3": {"Ta": 17.0, "W": 19.5, "Ir": 22.6}}, "ground_state": {"method": "r²SCAN", "program": "our DFT code", "energy_above_hull_meV_per_atom": 23, "magnetic_order": "none"}, "run_times": {"this_property": ["Our DFT code, r²SCAN single point with Bader charges (16 atoms, 800 k-points): 90 s on 16 vCPUs (Intel Xeon)."]}}